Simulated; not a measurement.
{"formula": "Ca2CrF6", "space_group": "P4_2/mnm", "property": "band gap", "method": {"name": "HSE06, without phonons or spin–orbit coupling", "program": "dft", "known_error": "In our tests on 44 magnetic insulators of 3d metals, HSE06 missed the measured gap, mostly an edge of absorption, by 0.7 eV on average, and was usually too wide."}, "notes": ["Excitations within a partly filled d shell can absorb light far below this gap.", "The remaining notes are on the crystal's structure and ground state.", "r²SCAN+U can choose the wrong magnetic order, or give one to a crystal that really has none."], "caution": "The crystal's structure or ground state is in some doubt; see the notes after the results.", "values": {"band_gap_eV": 3.58, "gap_type": "direct", "valence_top_at": "Γ", "conduction_bottom_at": "Γ", "least_direct_gap_eV": 3.58, "sizes_of_the_largest_moments_within_atomic_spheres_μB": {"Cr": 3.19}}, "structure": {"cell": {"a": 4.987, "c": 10.617}, "sites": [["Ca", "4e", 0, 0, 0.3344], ["Cr", "2a", 0, 0, 0], ["F", "4f", 0.285, 0.285, 0], ["F", "8j", 0.3125, 0.3125, 0.3369]], "relaxed_in": "r²SCAN+U (U = 1 eV on Cr)", "starting_structure": "a calculated one from the Alexandria database"}, "ground_state": {"method": "r²SCAN+U", "program": "dft", "energy_above_hull_meV_per_atom": 98, "band_gap_eV": 1.82, "magnetic_order": "ferromagnetic", "kind_of_order_is_decided_in_this_method": false}, "notes_on_the_results": {"notes": ["Both edges belong to the majority spin.", "The valence bands are as high at Z, to within 0.01 eV.", "The remaining notes are on the crystal's structure and ground state.", "The magnetic order is undecided, since the lowest states are too close to rank with confidence.", "The gap depends on the order: in r²SCAN+U and on the same k-points, another state, with opposed spins and no net moment, has a gap that is 0.06 eV wider."]}, "run_times": {"this_property": ["HSE06 single point with band energies (18 atoms, 36 k-points, bands at 4 k-points, spin-polarised): 28 s on 16 vCPUs (AMD EPYC)."]}}